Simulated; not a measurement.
{"formula": "RbAgNpCl6", "space_group": "P-31c", "property": "Mössbauer parameters", "of": {"nucleus": "237Np"}, "method": {"name": "r²SCAN", "program": "dft", "known_error": "In our tests its isomer shifts missed 6 measured ones by 6 mm/s on average, of a range of 92."}, "notes": ["The parameters are for atoms at rest. They are calculated with harder PAW data than usual. Velocities are for the γ ray of 59.54 keV. They are calculated without the U, on the structure and in the magnetic order that r²SCAN+U gave. The coupling is eQVzz, for the ground level's tabulated quadrupole moment Q of +3886 mb (Stone, IAEA, INDC(NDS)-0833, 2021).", "The isomer shift is against NpAl₂, from the density at the nucleus by a straight line that is fitted to the measured shifts of 6 sites. So few sites, of which only one is in a metal, make the known error itself unsure. The one of Np(VI) was missed by 16 mm/s when it was left out of the fit. We haven't compared this nucleus's calculated couplings with measured ones.", "Spin–orbit coupling is left out, which can move the gradients at and beside Np. In our tests it moved some heavy elements' by next to nothing, and Bi's in Bi₂Se₃ by over half.", "The gradients are those of the magnetic state, whose order, uneven filling of the orbitals or slight distortion can give a site a gradient or an asymmetry that the structure's symmetry forbids.", "The remaining notes are on the crystal's structure and ground state.", "The ground state's moments on neptunium are the spins alone, without the orbital moments that spin–orbit coupling brings. The real moments on neptunium, and their order, may be quite different, or they may vanish.", "r²SCAN+U can choose the wrong magnetic order, or give one to a crystal that really has none."], "caution": "The crystal's structure or ground state is in some doubt; see the notes after the results.", "values": {"sites": {"Np": {"isomer_shift_mm_per_s": -4, "quadrupole_coupling_mm_per_s": null}}}, "structure": {"cell": {"a": 6.886, "c": 14.875}, "sites": [["Rb", "2b", 0, 0, 0], ["Ag", "2c", "1/3", "2/3", 0.25], ["Np", "2d", "2/3", "1/3", 0.25], ["Cl", "12i", 0.0156, 0.366, 0.647]], "relaxed_in": "r²SCAN+U (U = 1 eV on Np)", "starting_structure": "a calculated one from the Alexandria database"}, "ground_state": {"method": "r²SCAN+U", "program": "dft", "energy_above_hull_meV_per_atom": 8, "magnetic_order": "ferromagnetic", "kind_of_order_is_decided_in_this_method": false}, "notes_on_the_results": {"notes": ["At Np the calculation gives a quadrupole coupling eQVzz of −8.99 mm/s, from Vzz = −4.59 along c and η = 0, with Vzz in 10²¹ V/m².", "No quadrupole coupling is given as a value, since the f shell may be partly filled, and this calculation can't be relied on for which of its orbitals are filled.", "No hyperfine field is given, since at Np it usually comes mostly from the 5f electrons' orbital moment, which needs spin–orbit coupling.", "The remaining notes are on the crystal's structure and ground state.", "The magnetic order is undecided, since the lowest states are too close to rank with confidence.", "The electrons with a U may settle in several states, and this is the lowest that a search found in this cell."]}, "run_times": {"this_property": ["r²SCAN single point (18 atoms, 32 k-points, spin-polarised): 83 s on 4 vCPUs (Intel Xeon).", "r²SCAN single point (18 atoms, 75 k-points, spin-polarised): 17 s on 16 vCPUs (AMD EPYC).", "r²SCAN single point with electric field gradients (18 atoms, 75 k-points, spin-polarised, 800 eV cutoff): 94 s on 16 vCPUs (Intel Xeon).", "Together these used 35 vCPU-minutes."]}}